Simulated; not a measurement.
{"material": "amorphous Hf₆₆Ta₂₁Si₁₃ oxide", "nominal_atomic_percent": {"Hf": 21.26, "O": 67.79, "Si": 4.19, "Ta": 6.76}, "how_its_cells_were_made": "The learned potential PET-MAD-S 1.6 cooled 6 melts of about 99 atoms (starting temperature 4100 to 4500 K) at 91 to 98 K/ps, with its pressure corrected to DFT's, to 45% of their starting temperature, and then to 300 K in a few ps. VASP, in r²SCAN+rVV10 without spin, then relaxed each glass's atoms and volume at 0 K. Springs kept the hot anions from pairing. So fast a quench leaves more disorder than a real glass has, and the composition may really crystallise or unmix.", "cell": "Number 2 of 6. One cell's values scatter about the glass's.", "atoms_in_the_cell": {"Hf": 21, "O": 70, "Si": 4, "Ta": 8}, "structure": {"method": "A learned potential's quench, last relaxed in r²SCAN+rVV10 by our DFT code.", "cubic_cell_side_angstrom": 10.911, "positions_angstrom": {"Hf": [[2.09, 2.74, 5.68], [10.73, 0.61, 4.98], [0.68, 4.03, 10.09], [8.32, 9.22, 7.57], [10.51, 7.18, 1.31], [9.78, 6.82, 9.17], [10.06, 3.73, 7.15], [4.79, 9.75, 8.21], [5.26, 6.26, 4.3], [8.57, 4.44, 0.63], [3.37, 8.12, 2.23], [6.61, 4.15, 8.99], [9.39, 1.52, 9.57], [8.08, 9.81, 0.06], [3.95, 2.4, 8.32], [1.59, 10.58, 10.77], [2.96, 10.59, 5.36], [7.22, 1.46, 6.57], [2.59, 7.56, 10.11], [1.34, 8.69, 7.4], [6.41, 7.24, 9.7]], "O": [[6.89, 6.07, 5.38], [8.01, 5.68, 9.82], [6.75, 8.18, 0.74], [10.65, 5.18, 8.49], [6.19, 10.83, 7.12], [3.46, 9.28, 6.82], [10.82, 2.45, 3.38], [1.81, 1.09, 4.47], [4.18, 4.63, 8.66], [1.44, 4.38, 6.82], [2.05, 4.03, 4.06], [6.24, 6.0, 7.97], [3.7, 6.63, 0.7], [6.83, 10.4, 3.25], [6.14, 6.28, 2.49], [1.15, 5.01, 2.03], [3.74, 3.56, 6.52], [8.39, 10.69, 9.07], [5.04, 2.83, 10.39], [7.12, 3.58, 1.86], [8.87, 0.04, 5.93], [8.52, 6.4, 1.39], [10.34, 8.57, 7.97], [4.48, 9.91, 1.96], [0.43, 7.62, 10.37], [7.99, 8.08, 3.18], [10.88, 2.74, 8.8], [0.15, 2.15, 6.17], [8.79, 0.75, 0.66], [7.98, 3.11, 10.07], [3.98, 6.23, 5.92], [4.36, 0.58, 9.19], [5.02, 8.33, 3.78], [2.42, 9.07, 3.99], [0.95, 10.16, 6.08], [9.34, 4.31, 2.5], [6.23, 10.76, 10.89], [5.08, 4.22, 3.94], [10.32, 2.84, 0.48], [8.05, 4.47, 7.27], [1.3, 7.75, 2.29], [0.04, 0.36, 9.85], [4.52, 8.12, 9.53], [2.32, 6.93, 8.12], [3.3, 6.22, 3.27], [6.48, 8.62, 8.18], [3.02, 1.24, 6.84], [7.6, 8.85, 5.68], [8.59, 7.02, 7.33], [3.52, 4.05, 1.64], [10.31, 5.46, 0.05], [5.15, 1.68, 2.13], [2.14, 9.45, 9.1], [8.32, 8.23, 9.65], [5.65, 5.35, 10.5], [5.95, 2.61, 7.79], [9.56, 8.91, 1.12], [1.16, 7.31, 5.82], [4.67, 0.02, 4.47], [2.55, 3.13, 9.82], [8.77, 2.09, 7.64], [2.54, 8.99, 0.63], [10.28, 9.28, 4.26], [0.63, 0.21, 1.65], [7.02, 2.18, 4.7], [10.56, 6.53, 3.54], [10.11, 4.49, 5.29], [3.0, 0.88, 0.43], [2.16, 5.48, 10.21], [9.31, 0.44, 3.38]], "Si": [[2.61, 4.84, 2.74], [7.29, 7.24, 1.99], [5.28, 9.93, 3.36], [7.47, 5.95, 6.86]], "Ta": [[4.85, 1.04, 0.34], [3.84, 4.66, 10.76], [10.18, 1.36, 1.89], [6.11, 2.89, 3.21], [0.75, 8.02, 4.18], [10.76, 4.48, 3.56], [8.3, 9.64, 4.19], [3.05, 5.36, 7.2]]}}, "density": {"method": "The volume that VASP's r²SCAN+rVV10 gave after the learned potential's quench.", "known_error": "It was 4% from the measured density (root mean square) in 45 oxide glasses and dense films.", "g_per_cm3": 8.22}, "thermal_conductivity": {"method": "Calculated by the harmonic theory of Allen and Feldman, in r²SCAN+rVV10 without spin, by our plane-wave PAW DFT code. That relaxed the cell's atoms again at its volume, to 0.003 eV/Å, and found its force constants by perturbation theory, at 500 eV and Γ. They were interpolated to 4×4×4 wavevectors, with the long-ranged forces of the Born charges. A mode's diffusivity sums its couplings to the others by the heat flux, and we gave that sum's delta function a Gaussian's standard deviation of 1.1 meV, which is four spacings of the lower half of the modes. The modes have Bose–Einstein statistics, and the structure is frozen at every temperature. Anharmonicity, the long free paths of sound waves, any electrons' heat and a film's interfaces are left out.", "known_error": "It usually reads low, and it failed its check on films. For about 55 bulk oxide glasses at room temperature, it gave a median 0.8 of the measured value, and 0.65 to 1.1 for eight in ten. About a quarter of those were measured as diffusivities, which we multiplied by our own heat capacities. For 19 oxide and nitride films the median was 0.8 too, but that range was 0.5 to 1.6, and it predicted the changes between one laboratory's films no better than assuming none. In–Zn and In–Ga–Zn oxides read 0.45 to 0.75, and no oxide of Hf or Zr could be checked. Other temperatures are nearly unchecked, and the cold values can be much lower still, as Si₃N₄'s was at 100 K.", "at_300_k_w_per_m_k": 0.74, "along_x_y_and_z_at_300_k_w_per_m_k": [0.688, 0.77, 0.762], "by_temperature_w_per_m_k": {"100 K": 0.376, "150 K": 0.511, "200 K": 0.611, "250 K": 0.685, "300 K": 0.74, "400 K": 0.811, "500 K": 0.852, "600 K": 0.878}}, "dielectric_response": {"method": "Perturbation theory in r²SCAN+rVV10 by our DFT code, on a shifted 2×2×2 mesh, with the ions' part from the harmonic modes at Γ. One soft mode can dominate that part in a cell.", "known_error": "These weren't themselves checked against measurements. In 356 oxide cells both constants were a median 2% above those of a method in VASP, whose static constant erred by about 25% against measured oxides. That one was 1.6 to 1.8 times too high for five of nine films with much La or Zr, and only 0.4 to 0.6 of the four highest measured constants, those of Nb₂O₅, SrTa₂O₆, LaLuO₃ and a bismuth borate.", "electronic_dielectric_constant": 4.14, "static_dielectric_constant": 17.9, "mean_born_charges_e": {"Hf": 5.09, "O": -2.37, "Si": 3.64, "Ta": 5.61}}, "run_times": ["r²SCAN+rVV10 relaxation, perturbation theory with a field and Allen–Feldman sums in our DFT code (103 atoms): 764 s on 16 vCPUs (AMD EPYC)."]}